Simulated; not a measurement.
{"formula": "Y2SiO5", "space_group": "P2_1/c", "property": "point defect", "of": {"defect": "interstitial O"}, "method": {"name": "r²SCAN supercell at one k-point, searched from several starting structures in PBEsol, relaxed in VASP, given its energies by single points in our DFT code, corrected for its size, and set against HSE06's band edges", "program": "VASP 6.6.1 for the supercells' structures, with our DFT code for their energies, our DFT code for the band edges and the permittivity, and pydefect 0.10.1 for the correction", "known_error": "This sort of defect wasn't checked systematically, but donors' levels deeper than 0.1 eV were 0.4 eV from measured ones on average, and anion vacancies' 0.6 eV; formation energies were 0.5 eV off for Schottky and Frenkel pairs, nearly all in halides, and a like calculation of neutral oxygen vacancies was 0.8 eV off. All those tests but the oxygen vacancies' had VASP's energies for the supercells, and not our DFT code's. The cells weren't relaxed again in our DFT code, which would usually change the energies only slightly. A capture's relaxation and emission peak are more sensitive to that."}, "notes": ["Charges from +2 to −2 were calculated, in a supercell of 64 atoms whose images lie 9.6 Å apart. There, at one mean-value k-point, away from Γ, VASP relaxed 16 defect structures with PBEsol, and then, with r²SCAN, the best at each charge that the defect held. A relaxation stops, often at its first step in the second functional, once it is predicted to gain under 4 meV more in the first or 8 meV in the second, and that gain is counted. One that runs out of steps may have up to 50 meV left. The size correction (after Kumagai and Oba) uses a static permittivity of 12.0 to 13.8 by axis.", "The remaining notes are on the crystal's structure and ground state.", "The gap in r²SCAN is typically 20 to 30% too narrow, by our tests."], "caution": "The crystal's structure or ground state is in some doubt; see the notes after the results.", "values": {"host_band_gap_eV": 6.52, "stable_charges": [2, 1, 0, -2], "further_charges_may_be_stable": true, "transition_levels": [{"charges": "+2/+1", "above_valence_band_eV": 0.49, "below_conduction_band_eV": 6.03}, {"charges": "+1/0", "above_valence_band_eV": 1.09, "below_conduction_band_eV": 5.43}, {"charges": "0/-2", "above_valence_band_eV": 2.94, "below_conduction_band_eV": 3.58}], "formation_energy_with_fermi_level_at_valence_band_top_eV": {"+2": 0.76, "+1": 1.25, "0": 2.34, "-1": 5.31, "-2": 8.22}, "formation_energy_with_fermi_level_in_mid_gap_eV": 1.7, "growth_for_these_energies": {"favours_the_defect": "most", "chemical_potentials_from_elements_at_0_K_eV": {"O": -1.1}, "in_equilibrium_with": ["O₂ gas at 1000 K and 1 bar"]}, "opposite_growth": {"chemical_potentials_from_elements_at_0_K_eV": {"O": -4.9}, "in_equilibrium_with": ["elemental Si", "solid Y₂O₃ from the Materials Project"], "adds_to_formation_energy_eV": 3.8}, "unpaired_electrons": {"+2": 0, "+1": 1, "0": 0, "-2": 0}, "capture_of_a_carrier": {"charge_before": 0, "captures": "electron", "zero_phonon_line_eV": 3.55, "relaxation_energy_eV": null, "mean_phonon_energy_meV": null, "huang_rhys_factor": null, "classical_barrier_to_nonradiative_capture_eV": null, "emission_peak_if_radiative_eV": null, "emission_width_at_300_K_eV": null}}, "structure": {"cell": {"a": 9.051, "b": 6.872, "c": 6.689, "beta": 106.13}, "sites": [["Y", "4e", 0.0268, 0.1253, 0.2325], ["Y", "4e", 0.3763, 0.1394, 0.0621], ["Si", "4e", 0.2995, 0.5884, 0.0277], ["O", "4e", 0.1153, 0.6352, 0.9922], ["O", "4e", 0.1139, 0.119, 0.94], ["O", "4e", 0.292, 0.0713, 0.3404], ["O", "4e", 0.3747, 0.0487, 0.728], ["O", "4e", 0.3961, 0.7188, 0.5216]], "relaxed_in": "r²SCAN", "starting_structure": "a calculated one from the Open Quantum Materials Database"}, "ground_state": {"method": "r²SCAN", "program": "our DFT code", "energy_above_hull_meV_per_atom": 12, "magnetic_order": "none"}, "notes_on_the_results": {"notes": ["Aligned by the mean electrostatic potential, HSE06's valence-band top lies 0.80 eV below r²SCAN's, and its conduction-band bottom 0.31 eV above r²SCAN's, whose gap is 5.41 eV with the supercell's settings. Unless it is said below, a deep level stays put while those edges move, so its depth changes by that edge's shift.", "The formation energies and levels are from single points in our DFT code with r²SCAN, at the same k-point, on the structures that VASP relaxed: the perfect cell's and the defect's at charges of +2, +1, 0, −1 and −2. The elements' energies are our DFT code's too, as the chemical potentials are. The structures, the spins, the orbitals that decide which states count and the relaxation that follows a capture are VASP's. So are r²SCAN's own gap and band edges above, and the energy by which the perfect crystal traps a carrier, which therefore compares only roughly with the energies here.", "The level (0/−2) takes more than one electron at once, but there the charge −1 lies 0.03 eV higher, so near that a negative U isn't shown.", "At a charge of −2, it has 1 Si at 1.70 Å and 2 Y at 2.22 to 2.41 Å, and one O atom has moved 0.9 Å away from it. At a charge of 0, it has 1 O at 1.49 Å. At a charge of +1, with one unpaired electron and 49% of the atoms' spin on one O, it has 1 O at 1.40 Å. At a charge of +2, it has 2 O at 1.46 to 1.51 Å.", "From its element at 0 K, whatever else that would form, it costs 1.10 eV less.", "At a charge of 0 the defect can capture an electron from the conduction-band bottom, which frees 3.55 eV. The energy that the atoms then give to phonons is uncertain, since before they move the captured carrier may lie partly in a band, so it isn't given, and nor is what follows from it. Any error in HSE06's gap passes into these energies. This capture is at the level (0/−1), 2.97 eV above the valence-band top and 3.55 eV below the conduction-band bottom. That isn't among the levels above, since the state at a charge of −1 misses being stable by 0.03 eV where it comes nearest. In that state, with one unpaired electron and 88% of the atoms' spin on two O, it has 1 Si at 1.79 Å, 1 O at 2.07 Å and 2 Y at 2.16 to 2.37 Å, and one O atom has moved 0.8 Å away from it. The electron is taken from its band's edge, though by this method it first traps itself in this crystal, by 0.55 eV, which would lower the zero-phonon line by as much.", "O₂ is taken as no richer than at 1000 K and 1 bar, and all else is at 0 K. With the Fermi level less than 2.41 eV below the conduction-band bottom its energy is below zero, so it would form until it had pushed the Fermi level back.", "The level (+2/+1) lies inside r²SCAN's own valence band, and would leave the gap if it moved with that edge to HSE06's. By this method, the last hole at a charge of +2 and +1 is bound hardly more deeply, if at all, than one that traps itself in the perfect crystal, which gains 0.96 eV with its self-interaction avoided. So it may belong or pass to the host, and those charges may not be stable. Each charge's spin was chosen in PBEsol, at a k-point that splits degenerate levels, so a higher one may be the true one. Only its likeliest places were calculated, so a lower one may have been missed. Only the nearest neighbours are listed, so longer bonds may be left out. HSE06 often makes so wide a gap too narrow, by a few tenths of an eV or, in the widest, by over 2 eV, so levels may lie further from one edge or both than is given, and one just inside the true gap may be missed. The edges' error also passes into the formation energies of charged states, and of those with a shallow or localised carrier.", "The remaining notes are on the crystal's structure and ground state.", "The crystal lies 12 meV per atom above another structure of this formula, a measured one (COD 1542007) in space group C2/c."]}, "run_times": {"this_property": ["Our DFT code, r²SCAN single point, 7 runs: from 12 s (32 atoms, 24 k-points) to 96 s (65 atoms, 1 k-point, spin-polarised, charged cell) on 4 vCPUs, summing to 6.5 min.", "Our DFT code, HSE06 single point with band energies (32 atoms, 18 k-points, bands at 2 k-points): 91 s on 16 vCPUs (AMD EPYC).", "Our DFT code, r²SCAN single point with band energies (32 atoms, 54 k-points, bands at 4 k-points): 13 s on 16 vCPUs (AMD EPYC).", "Our DFT code, r²SCAN DFPT Γ-point phonons, permittivity and Born charges with their ground state (32 atoms, 24 k-points, further k-points of its own for the field's response): 72 s on 16 vCPUs (AMD EPYC).", "pydefect, finite-size charge corrections, 17 runs: 2 to 3 s each on 4 vCPUs, summing to 45 s.", "Its runs, timed or not, include those on the perfect crystal, and any on an element, but not those behind its hull of competing phases."]}}